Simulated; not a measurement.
{"formula": "Cr", "space_group": "Im-3m", "property": "dilute substitutional solute", "of": {"solute": "Pt"}, "method": {"name": "r²SCAN supercell, relaxed in a fixed cell and corrected for its strain", "program": "dft", "known_error": "In pure non-magnetic metals, plain r²SCAN missed 22 measured heats of solution by 0.13 eV on average and up to 0.5, 32 changes of volume by 0.6 Å³ and up to 3.8, with transition metals' the worst, and 18 bindings with a vacancy by 0.07 eV and up to 0.2, and all three heats at saturation were 0.3 to 0.7 eV too high; no magnet was checked in this functional."}, "notes": ["Those differ slightly, which adds to the error of any difference between the runs, and can by itself fail a check.", "One atom of Pt took the place of one of Cr in an antiferromagnetic supercell of 64 atoms that repeats every 10.3 Å, and the atoms were relaxed in the fixed cell.", "No site between the atoms was calculated. Each relaxation kept its starting symmetry, so a lower form with less would have been missed. Zero-point motion and the entropy of vibrations are left out.", "The remaining notes are on the crystal's structure and ground state.", "r²SCAN can give a metal moments that are too large, or that the real one lacks, and can choose the wrong order.", "r²SCAN's large moments on Cr made several metals' volumes over 5% too large in our tests."], "caution": "The crystal's structure or ground state is in some doubt; see the notes after the results.", "structure": {"cell": {"a": 2.961}, "sites": [["Cr", "2a", 0, 0, 0]], "relaxed_in": "r²SCAN", "starting_structure": "a measured one from the Crystallography Open Database"}, "values": {"replaces": "Cr", "heat_of_solution_from_its_element_eV": -0.28, "heat_of_solution_at_saturation_eV": 0.68, "change_of_volume_Å3_per_solute_atom": 7.1, "solute_moment_μB": 0.4}, "ground_state": {"method": "r²SCAN", "program": "dft", "energy_above_hull_meV_per_atom": 0, "magnetic_order": "antiferromagnetic"}, "notes_on_the_results": {"notes": ["Its heat of solution is −0.28 eV, counted from fcc Pt (space group Fm-3m), so dissolving it gives off heat. At saturation the heat is 0.68 eV, with a chemical potential, counted from the element at 0 K, of −0.95 eV for Pt, in equilibrium with solid CrPt from the Materials Project. The higher that is, the less dissolves.", "Relaxing moves the nearest atoms: 14 Cr by 0.03 Å outwards on average. By the cell's stress and the host's bulk modulus, each atom of Pt would swell the crystal by 7.1 Å³, or 54% of a mean atom's volume. For the fixed cell's strain, 0.01 eV has been taken off its energy there. The Pt has a moment of 0.41 μB. A real solute's may fluctuate or be screened, which this calculation can't show, and its size and heat depend on it.", "The remaining notes are on the crystal's structure and ground state.", "Its volume ends 8% larger than in the measured structure from which it began, which is beyond the usual error.", "Learned potentials relaxed some other structures of this formula and put them higher, and DFT didn't calculate them, so one may still be lower."]}, "run_times": {"this_property": ["Choice of a supercell: 4 s on 16 vCPUs (AMD EPYC).", "r²SCAN single point, 3 runs (2 atoms, 6,912 k-points, spin-polarised): 6 to 7 s each on 4 vCPUs (AMD EPYC), summing to 19 s.", "r²SCAN single point, 2 runs (64 atoms, spin-polarised): 32 s (3×3×3 k-mesh) and 81 s (6×6×6 k-mesh) on 16 vCPUs (AMD EPYC).", "r²SCAN relaxation in a fixed cell, 2 runs (64 atoms, 3×3×3 k-mesh, spin-polarised): 30 s (4 steps) and 53 s (5 steps) on 16 vCPUs (AMD EPYC).", "r²SCAN single point (64 atoms, 3×3×3 k-mesh, spin-polarised): 1.9 min on 16 vCPUs (Intel Xeon).", "Together these used 84 vCPU-minutes.", "Its runs, timed or not, include those on the perfect crystal, but not any shared ones behind its elements' energies and its competing phases."]}}